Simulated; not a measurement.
{"formula": "CsIn3O5", "space_group": "Pnma", "property": "orbital make-up of the electronic states", "method": {"name": "r²SCAN, with Löwdin's projections of the states", "program": "our DFT code", "known_error": "In our tests on 61 crystals, our DFT code and VASP agreed within 0.05 eV on a centre and 1 point on a share nine times in ten, but another choice of orbitals often changes a share by 10 to 60% of itself, and typically moves a centre by 0.1 eV, or by 0.3 for an early metal's d and 0.7 for a metal's p."}, "notes": ["Our DFT code projects the states on free atoms' orbitals, made orthogonal by Löwdin's method, and our own script averages over energy, so counts and shares are approximate.", "A shell's centre is the mean energy of the middle 80% of its filled states, over all its element's atoms, and its marks are the means around their 10% and 90% points. Its count includes its share of the bonds, so a formally empty shell has one too.", "What a shell has below the lowest energy that is counted, as in the 2s bands of N, O and F, is left out, so its count can be short.", "Energies are from the valence-band top, and states are counted down to −12 eV, or −17 for Cs 5p and In 5s. A shell may have gaps between its marks, so its centre is a mean and needn't be a level. Weight in a distant band can pull a mark far out, and the centre too.", "The shares of the highest filled and the lowest empty state are means over any states that are degenerate with them. Those within 0.3 eV can differ, since a flatter band nearby can outweigh that state.", "The empty d shell of Cs isn't projected on, so the other atoms' shares take in part of that weight.", "These states are calculated without spin–orbit coupling, which would split Cs 5p and In 5p.", "The remaining notes are on the crystal's structure and ground state.", "The gap of an oxide of Zn, Cd, In or tetravalent Sn in r²SCAN is often half the real one."], "caution": "Some of these results are doubtful; see the notes after them.", "values": {"filled_shells": {"Cs 5p": {"electrons_per_atom": 5.9, "centre_eV": -6.96, "lower_mark_eV": -8.0, "upper_mark_eV": -5.7}, "In 5s": {"electrons_per_atom": 0.6, "centre_eV": -4.35, "lower_mark_eV": -5.1, "upper_mark_eV": -2.8}, "In 5p": {"electrons_per_atom": 0.7, "centre_eV": -2.69, "lower_mark_eV": -5.0, "upper_mark_eV": -1.2}, "O 2p": {"electrons_per_atom": 5.0, "centre_eV": -1.68, "lower_mark_eV": -4.2, "upper_mark_eV": -0.3}}, "shares_within_0.3_eV_of_the_valence_band_top_percent": {"O 2p": 94, "In 5p": 1, "the rest": 5}, "shares_within_0.3_eV_of_the_conduction_band_bottom_percent": {"In 5s": 38, "O 2p": 17, "In 5p": 2, "the rest": 43}, "shares_of_the_highest_filled_state_percent": {"O 2p": 95, "the rest": 5}, "shares_of_the_lowest_empty_state_percent": {"In 5s": 40, "O 2p": 13, "the rest": 48}}, "structure": {"cell": {"a": 10.181, "b": 3.358, "c": 16.517}, "sites": [["Cs", "4c", 0.0345, 0.25, 0.121], ["In", "4c", 0.104, 0.25, 0.6652], ["In", "4c", 0.1861, 0.25, 0.3206], ["In", "4c", 0.3557, 0.25, 0.9903], ["O", "4c", 0.0251, 0.25, 0.4237], ["O", "4c", 0.2179, 0.25, 0.5578], ["O", "4c", 0.2283, 0.25, 0.8899], ["O", "4c", 0.3141, 0.25, 0.2205], ["O", "4c", 0.4266, 0.25, 0.7723]], "relaxed_in": "r²SCAN", "starting_structure": "a calculated one from the Materials Project"}, "ground_state": {"method": "r²SCAN", "program": "our DFT code", "energy_above_hull_meV_per_atom": 0, "magnetic_order": "none"}, "notes_on_the_results": {"notes": ["The highest energy at which Cs 5p holds most of the states is −5.40 eV, and the next band begins 0.25 eV above that.", "The rest of the states lies in shells that aren't named, such as most elements' outer s, or in no orbital, as between the atoms. At the conduction-band bottom it is so large that the named shells are a poor description. Most metals' empty p shells aren't projected on, so their neighbours' counts and shares take in part of that weight."]}, "run_times": {"this_property": ["Our DFT code, r²SCAN single point with density of states (36 atoms, 72 k-points, 408-point k-mesh for the density of states): 2.3 min on 16 vCPUs (Intel Xeon)."]}}